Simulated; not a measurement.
{"formula": "Gd(BF4)3", "space_group": "P6_3/m", "property": "relaxed structure and formation energy", "method": {"name": "r²SCAN", "program": "dft", "known_error": "On oxides and halides in our tests, it missed measured formation enthalpies by 0.07 eV per atom and volumes by 1% on average. Its competing phases and elements may have used any of our builds. Put on one zero, their energies agreed within 0.13 meV per atom in nine of ten, but about one magnetic run in fifty ended in another state."}, "notes": ["A learned potential took the relaxation's first steps, and DFT finished it. No distortion of lower symmetry was looked for, except any that an order of spins or orbitals brings, so the crystal may be unstable against one.", "The hull is built from a list of measured and predicted phases of these elements, in the same method. Most of those were relaxed by a learned potential and then loosely by DFT, which in a few left the potential's cell as it was.", "A label such as F1 counts that element's sites, in the structure's order.", "Our list of phases has no other structure of this formula, so none was compared.", "The gap of a halide in r²SCAN is typically 25 to 35% too narrow, by our tests.", "r²SCAN can choose the wrong magnetic order, or give one to a crystal that really has none."], "caution": "Some of these results are doubtful; see the notes after them.", "structure": {"cell": {"a": 8.941, "c": 5.665}, "sites": [["Gd", "2c", "1/3", "2/3", 0.25], ["B", "6h", 0.3835, 0.0921, 0.25], ["F", "6h", 0.0307, 0.4722, 0.25], ["F", "6h", 0.2126, 0.0182, 0.25], ["F", "12i", 0.2006, 0.7403, 0.5485]], "relaxed_in": "r²SCAN", "before_relaxation": {"source": "a guess, made by putting other elements into another crystal's structure, and relaxing or resizing it with learned potentials", "space_group": "P6_3/m", "cell": {"a": 9.121, "c": 5.689}, "sites": [["Gd", "2c", "1/3", "2/3", 0.25], ["B", "6h", 0.3871, 0.0912, 0.25], ["F", "6h", 0.0373, 0.4715, 0.25], ["F", "6h", 0.22, 0.031, 0.25], ["F", "12i", 0.1952, 0.7281, 0.5468]]}}, "values": {"formation_energy_eV_per_atom": -3.401, "energy_above_hull_meV_per_atom": 0, "cohesive_energy_eV_per_atom": 5.47, "band_gap_eV": 5.53, "gap_is_direct": false, "least_direct_gap_eV": 5.56, "density_g_per_cm3": 3.54, "volume_Å3_per_atom": 12.26, "magnetic_order": "ferromagnetic", "kind_of_order_is_decided_in_this_method": false, "net_moment_μB_per_formula_unit": 7.0, "dimensions_of_bonding": 3, "is_polar": false, "nearest_neighbours_Å": {"B–F": 1.33, "Gd–F": 2.34}, "neighbours": {"Gd": "9 F (6 at 2.34 and 3 at 2.37 Å) [GdF₉ tricapped trigonal prism]", "B": "4 F (1 at 1.33 and 3 at 1.43 Å)", "F1": "1 B at 1.43 Å and 1 Gd at 2.37 Å", "F2": "1 B at 1.33 Å", "F3": "1 B at 1.43 Å and 1 Gd at 2.34 Å"}, "lowest_mixture_of_other_formulas": [{"formula": "BF3", "space_group": "P2_1/c", "share_of_atoms": 0.75, "formation_energy_eV_per_atom": -2.998, "structure_is_from": "the Materials Project"}, {"formula": "GdF3", "space_group": "Pnma", "share_of_atoms": 0.25, "formation_energy_eV_per_atom": -4.412, "structure_is_by_analogy": true}], "energy_above_that_mixture_meV_per_atom": -50}, "notes_on_the_results": {"notes": ["The lowest orders that were compared lie within 1 meV per magnetic atom of each other, so in this method the crystal would order only below about 10 K, if at all, unless other pairs of spins couple more strongly.", "Through its 9 F, Gd shares corners with 9 B. Through its 4 F, B shares corners with 3 Gd.", "The formation energy is relative to ferromagnetic hcp Gd, α-rhombohedral B and F₂ molecules.", "The relaxed crystal is itself among the listed phases, one built by analogy with a form of CeB₃F₁₂.", "The magnetic order is undecided, since the lowest states are too close to rank with confidence.", "The band gap runs from the top of the valence bands at L in the majority spin to the bottom of the conduction bands at Γ in the other. The least direct gap within one spin lies at L."]}, "run_times": {"relaxation_and_ground_state": ["The learned potential PET-OMat, first guess at the structure, which DFT may not use (32 atoms): 10 s on 4 vCPUs (Intel Xeon).", "r²SCAN single point, 3 runs (32 atoms, 36 k-points, spin-polarised): from 24 s (light settings) to 40 s on 4 vCPUs (Intel Xeon), summing to 98 s.", "r²SCAN single point, 6 runs (spin-polarised): from 14 s to 48 s (both of those: 32 atoms, 175 k-points) on 16 vCPUs (Intel Xeon), summing to 2.7 min.", "r²SCAN relaxation (32 atoms, 36 k-points, spin-polarised, 8 steps): 21 s on 16 vCPUs (Intel Xeon).", "r²SCAN single point with band energies, 2 runs (32 atoms, 175 k-points, spin-polarised): 30 s (bands at 54 k-points) and 30 s (bands at 32 k-points) on 16 vCPUs (Intel Xeon).", "Together these used 72 vCPU-minutes."]}}